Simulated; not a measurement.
{"formula": "KNaPdH4", "space_group": "I-4m2", "property": "Bader charges", "method": {"name": "r²SCAN, with Bader's analysis of the density", "program": "our DFT code", "known_error": "In our tests on over 100 crystals, our DFT code's and VASP's mean charges of an element differed by 0.01 e in the median, and by about 0.3 e at most, in perchlorates, where our DFT code's match a calculation with all the electrons."}, "notes": ["A Bader charge is not an oxidation state: in a salt it's usually smaller, and in an alloy it also counts how the atoms share the space.", "Our own script averages the atoms' charges, and gives any maximum of the density on a bond between two like atoms of a non-metal or metalloid to those atoms.", "The remaining notes are on the crystal's structure and ground state.", "The gap in r²SCAN is typically 20 to 30% too narrow, by our tests."], "structure": {"cell": {"a": 5.591, "c": 7.182}, "sites": [["K", "2a", 0, 0, 0], ["Na", "2b", 0, 0, 0.5], ["Pd", "2c", 0, 0.5, 0.25], ["H", "8h", 0.2079, 0.7079, 0.25]], "relaxed_in": "r²SCAN", "starting_structure": "a calculated one from the Open Quantum Materials Database"}, "values": {"mean_charges_e": {"K": 0.8, "Na": 0.87, "Pd": -0.11, "H": -0.39}, "mean_basin_volumes_Å3": {"K": 20.7, "Na": 11.3, "Pd": 28.9, "H": 12.3}}, "ground_state": {"method": "r²SCAN", "program": "our DFT code", "energy_above_hull_meV_per_atom": 29, "magnetic_order": "none"}, "notes_on_the_results": {"notes": ["The basins leave out 2% of the cell, where the density is under 0.001 electrons per bohr³."]}, "run_times": {"this_property": ["Our DFT code, r²SCAN single point with Bader charges (7 atoms, 7×7×7 k-mesh): 10 s on 4 vCPUs (Intel Xeon)."]}}